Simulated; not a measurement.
{"formula": "CuPd2Se4", "space_group": "Fd-3m", "property": "band gap", "method": {"name": "HSE06, without phonons or spin–orbit coupling", "program": "dft", "known_error": "In our tests HSE06 closed several narrow gaps, of up to 0.3 eV, and an optical one of 0.75 eV. A zero can also be false where the real crystal has a lower symmetry."}, "notes": ["The calculation keeps the crystal's symmetry, so it could miss a gap that needs orbitals or charges to order, or atoms to pair."], "structure": {"origin_choice": 2, "cell": {"a": 10.462}, "sites": [["Cu", "8a", 0.125, 0.125, 0.125], ["Pd", "16d", 0.5, 0.5, 0.5], ["Se", "32e", 0.2578, 0.2578, 0.2578]], "relaxed_in": "r²SCAN", "starting_structure": "a calculated one from the Alexandria database"}, "values": {"band_gap_eV": 0.0}, "ground_state": {"method": "r²SCAN", "program": "dft", "energy_above_hull_meV_per_atom": 3, "band_gap_eV": 0.0, "magnetic_order": "none"}, "run_times": {"this_property": ["HSE06 single point with band energies (14 atoms, 4×4×4 k-mesh, bands at 1 k-point): 39 s on 16 vCPUs (AMD EPYC).", "HSE06 single point (14 atoms, 4×4×4 k-mesh): 26 s on 16 vCPUs (AMD EPYC).", "Together these used 17 vCPU-minutes."]}}